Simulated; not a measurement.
{"material": "amorphous Ta₅₂Ti₂₁Nb₇Te₂₀ oxide", "nominal_atomic_percent": {"Nb": 2.12, "O": 69.65, "Ta": 15.78, "Te": 6.07, "Ti": 6.37}, "how_its_cells_were_made": "The learned potential PET-MAD-S 1.6 cooled 6 melts of about 100 atoms (starting temperature 3800 to 4300 K) at 83 to 95 K/ps, with its pressure corrected to DFT's, to 45% of their starting temperature, and then to 300 K in a few ps. VASP, in r²SCAN+rVV10 without spin, then relaxed each glass's atoms and volume at 0 K. Springs kept the hot anions from pairing. So fast a quench leaves more disorder than a real glass has, and the composition may really crystallise or unmix.", "cell": "Number 5 of 6. One cell's values scatter about the glass's.", "atoms_in_the_cell": {"Nb": 2, "O": 71, "Ta": 16, "Te": 6, "Ti": 7}, "structure": {"method": "A learned potential's quench, last relaxed in r²SCAN+rVV10 by our DFT code.", "cubic_cell_side_angstrom": 11.176, "positions_angstrom": {"Nb": [[8.97, 2.93, 8.33], [7.94, 10.59, 7.06]], "O": [[4.48, 3.54, 8.25], [6.89, 5.7, 4.52], [8.74, 3.61, 4.85], [3.69, 8.87, 8.43], [7.6, 4.88, 10.65], [0.21, 5.46, 6.98], [8.96, 0.24, 10.0], [9.18, 4.81, 8.4], [6.24, 5.22, 7.36], [3.04, 4.94, 0.29], [0.49, 0.51, 10.41], [0.45, 0.49, 2.27], [9.67, 2.3, 2.68], [10.28, 9.15, 10.41], [2.17, 5.1, 3.16], [10.74, 7.77, 6.3], [5.91, 0.71, 9.52], [9.61, 9.91, 3.12], [10.43, 2.97, 7.03], [3.46, 6.19, 7.31], [7.5, 7.61, 11.0], [4.31, 9.31, 5.36], [1.29, 1.87, 8.06], [0.39, 3.0, 0.89], [8.81, 7.4, 3.72], [5.08, 6.88, 5.42], [2.87, 2.76, 1.68], [5.72, 2.74, 2.41], [1.79, 8.02, 10.22], [0.35, 10.49, 5.15], [8.09, 7.15, 8.15], [0.56, 8.04, 3.87], [1.21, 4.2, 9.48], [7.44, 9.71, 8.83], [4.63, 5.27, 2.61], [2.76, 2.13, 10.34], [3.96, 7.68, 3.13], [2.03, 8.47, 6.44], [0.38, 9.02, 1.34], [7.61, 8.55, 5.88], [3.02, 10.59, 10.53], [9.82, 2.6, 9.8], [2.35, 10.05, 3.28], [2.35, 3.87, 6.51], [8.5, 10.68, 5.24], [10.76, 6.91, 9.29], [9.9, 9.94, 7.64], [4.02, 7.54, 0.56], [5.63, 6.29, 9.61], [5.62, 2.39, 6.04], [8.41, 5.0, 2.34], [6.57, 6.92, 1.92], [6.17, 0.05, 6.95], [4.69, 9.85, 1.62], [10.77, 5.52, 4.25], [9.81, 6.56, 0.61], [6.96, 2.94, 8.58], [3.73, 0.87, 8.05], [6.45, 9.07, 3.26], [5.33, 3.54, 10.88], [5.76, 7.93, 7.52], [4.8, 0.31, 3.84], [7.06, 1.38, 0.5], [7.43, 9.96, 0.85], [5.52, 9.08, 10.41], [7.37, 1.49, 4.06], [8.54, 1.12, 7.39], [1.31, 6.7, 1.22], [3.77, 2.93, 4.27], [8.75, 6.03, 6.05], [1.11, 10.38, 8.29]], "Ta": [[3.05, 6.22, 1.62], [3.46, 8.84, 10.28], [0.07, 7.6, 11.09], [6.93, 6.66, 6.35], [6.75, 7.88, 9.26], [3.94, 8.02, 6.72], [0.89, 3.72, 7.7], [0.42, 9.53, 6.67], [2.18, 0.7, 9.21], [4.1, 9.65, 3.47], [5.49, 1.95, 4.17], [0.36, 9.77, 3.0], [6.13, 8.67, 1.13], [5.46, 1.6, 7.91], [8.85, 5.42, 4.12], [8.16, 9.09, 4.09]], "Te": [[9.18, 1.83, 4.44], [5.28, 1.98, 0.73], [0.79, 6.64, 5.19], [10.52, 1.44, 1.06], [4.23, 4.55, 6.65], [2.17, 3.22, 3.32]], "Ti": [[7.3, 11.07, 10.5], [8.1, 5.99, 0.79], [5.47, 6.49, 3.47], [6.15, 4.54, 9.53], [9.9, 6.35, 7.83], [1.93, 3.51, 11.09], [10.49, 10.57, 9.45]]}}, "density": {"method": "The volume that VASP's r²SCAN+rVV10 gave after the learned potential's quench.", "known_error": "It was 4% from the measured density (root mean square) in 45 oxide glasses and dense films.", "g_per_cm3": 6.33}, "thermal_conductivity": {"method": "Calculated by the harmonic theory of Allen and Feldman, in r²SCAN+rVV10 without spin, by our plane-wave PAW DFT code. That relaxed the cell's atoms again at its volume, to 0.003 eV/Å, and found its force constants by perturbation theory, at 500 eV and Γ. They were interpolated to 4×4×4 wavevectors, with the long-ranged forces of the Born charges. A mode's diffusivity sums its couplings to the others by the heat flux, and we gave that sum's delta function a Gaussian's standard deviation of 1.1 meV, which is four spacings of the lower half of the modes. The modes have Bose–Einstein statistics, and the structure is frozen at every temperature. Anharmonicity, the long free paths of sound waves, any electrons' heat and a film's interfaces are left out.", "known_error": "It usually reads low, and it failed its check on films. For about 55 bulk oxide glasses at room temperature, it gave a median 0.8 of the measured value, and 0.65 to 1.1 for eight in ten. About a quarter of those were measured as diffusivities, which we multiplied by our own heat capacities. For 19 oxide and nitride films the median was 0.8 too, but that range was 0.5 to 1.6, and it predicted the changes between one laboratory's films no better than assuming none. In–Zn and In–Ga–Zn oxides read 0.45 to 0.75, and no oxide of Hf or Zr could be checked. Other temperatures are nearly unchecked, and the cold values can be much lower still, as Si₃N₄'s was at 100 K.", "at_300_k_w_per_m_k": 0.707, "along_x_y_and_z_at_300_k_w_per_m_k": [0.685, 0.73, 0.705], "by_temperature_w_per_m_k": {"100 K": 0.369, "150 K": 0.498, "200 K": 0.59, "250 K": 0.657, "300 K": 0.707, "400 K": 0.771, "500 K": 0.808, "600 K": 0.831}}, "dielectric_response": {"method": "Perturbation theory in r²SCAN+rVV10 by our DFT code, on a shifted 2×2×2 mesh, with the ions' part from the harmonic modes at Γ. One soft mode can dominate that part in a cell.", "known_error": "These weren't themselves checked against measurements. In 356 oxide cells both constants were a median 2% above those of a method in VASP, whose static constant erred by about 25% against measured oxides. That one was 1.6 to 1.8 times too high for five of nine films with much La or Zr, and only 0.4 to 0.6 of the four highest measured constants, those of Nb₂O₅, SrTa₂O₆, LaLuO₃ and a bismuth borate.", "electronic_dielectric_constant": 4.64, "static_dielectric_constant": 26.5, "mean_born_charges_e": {"Nb": 5.96, "O": -2.54, "Ta": 6.59, "Te": 4.59, "Ti": 5.09}}, "run_times": ["r²SCAN+rVV10 relaxation, perturbation theory with a field and Allen–Feldman sums in our DFT code (102 atoms): 784 s on 16 vCPUs (AMD EPYC)."]}